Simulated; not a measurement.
{"material": "amorphous Ba₀.₆Si₀.₄O₁.₄ on Ge₇Sn", "family": "amorphous insulators on silicon, germanium and other cubic channels", "design": {"channel": "Ge7Sn", "host": "Ba", "guest": "Si", "share": 0.4, "nitrogen": 0}, "what": "one periodic stack of amorphous Ba₀.₆Si₀.₄O₁.₄ and Ge₇Sn(001), with two interfaces", "formula": "Ba33Sn12Ge76O93Si22", "method": "A stack is periodic, with two abrupt interfaces on Ge₇Sn(001), and has no native oxide, interlayer, hydrogen or fixed charge. The insulator has just enough extra anions to take the electrons of the faces' cut bonds. The channel is an unstrained, ordered cell of eight atoms, and not a random alloy. The insulator was melted and quenched between the faces by the learned potential PET-MAD, with every mass set to 25 u, under restraints that keep the channel whole, its back bonds free of anions, the anions apart and the film unpolarised. Then r²SCAN relaxed it for up to about eight steps at one k-point, with the channel's inner planes held, and lined up the two sides by the potentials at their atoms. The insulator's edges are medians over 6 cells of the glass alone, which PET-MAD quenched and r²SCAN relaxed. They are from PBE0 with 1/ε∞ of exact exchange, in one snapshot of PET-MAD's zero-point and 300 K vibrations. The channel's edges are HSE06's at r²SCAN's lattice, with the valence edge raised as spin–orbit coupling raises r²SCAN's. The code is our DFT code, but for the channel's lattice and spin–orbit shift and the glass's ε∞, which are VASP's.", "check_against_measurements": {"summary": "This method failed its check, against internal photoemission from one group on 12 channels and photoemission from seven groups on silicon. Between channels, a change in the insulator's conduction edge over the channel's valence edge was 0.68 eV off (root mean square), where 0.5 was allowed and predicting no change gives 0.70. A change of insulator was 0.69 eV off for electrons, against 0.64, and 0.87 for holes, against 0.92. Without silica, both were about twice as far off as predicting no change. Against internal photoemission, the conduction edges of insulators other than silica lay 0.5 eV too low on silicon, on average, and 0.5 eV too high on germanium. Barriers for holes were 0.7 eV too high on average, and Al₂O₃'s and HfO₂'s on silicon 0.9 to 2.3 eV too high. Nine of the alloy channels weren't compared, SiGe among them. The channel's gap, which the barrier for electrons subtracts, is unchecked, as are the density, the permittivity and the bonds.", "properties": {}}, "caveats": ["The potential feels no long-range field, and it sets where the ions near the interface end up, and so the interface's dipole. Melting eight pairs again in r²SCAN moved their mean barriers by up to 0.7 eV, and the standard errors leave that out.", "A stack has a gap if r²SCAN gives it over 0.3 eV at its one k-point. The others are averaged in, and the mean is unsound if they are the majority.", "By our own rule, a cell is partly crystallised if its cations' strongest Bragg peak is over half a perfect crystal's. Glassy ones have 0.15 to 0.4 of it, and some lie between.", "The hybrid's gaps of these glasses can miss those of real films by about 2 eV either way. Silica's is 9.9 eV against a measured 8.9 (Afanas'ev and Stesmans, 2000)."], "caution": "Some of these results are doubtful; see the notes after them.", "this_stack": {"electron_barrier_ev": 3.147, "hole_barrier_ev": 3.113, "r2scan_gap_at_one_k_point_ev": 0.438}, "mean_of_all_stacks": {"electron_barrier_ev": 3.412, "hole_barrier_ev": 2.848, "percent_with_a_gap": 70.0}, "partly_crystallised": false, "strongest_bragg_peak_of_the_cations": 0.137, "mean_atom_of_the_channel_faces": {"bonds_to_insulator_anions": 2.062, "bonds_to_insulator_cations": 0.0, "bonds_along_the_face": 0.0, "share_with_under_four_bonds": 0.0}, "largest_force_left_ev_angstrom": 0.131, "quench_ps": 13.8, "structure_from_learned_potential": {"lattice_angstrom": [[11.592, 0.0, 0.0], [0.0, 11.592, 0.0], [0.0, 0.0, 37.553]], "sites_fractional": [["Ge", 0.0358, 0.02, 0.3943], ["Ge", 0.2397, 0.2395, 0.3853], ["Ge", 0.0234, 0.5241, 0.3917], ["Ge", 0.2222, 0.7424, 0.3907], ["Ge", 0.5324, 0.0122, 0.3939], ["Ge", 0.7208, 0.2487, 0.396], ["Ge", 0.5303, 0.5152, 0.3898], ["Ge", 0.736, 0.7397, 0.3914], ["Ge", 0.1259, 0.3817, 0.3502], ["Sn", 0.384, 0.1132, 0.3496], ["Ge", 0.1243, 0.881, 0.3497], ["Sn", 0.3739, 0.6268, 0.3522], ["Ge", 0.6283, 0.3752, 0.3492], ["Sn", 0.8746, 0.1303, 0.3568], ["Ge", 0.6325, 0.8784, 0.3516], ["Sn", 0.8764, 0.6265, 0.3494], ["Ge", 0.0009, 0.2557, 0.3119], ["Ge", 0.2474, 0.9946, 0.309], ["Ge", 0.0044, 0.7576, 0.3097], ["Ge", 0.2489, 0.498, 0.3099], ["Ge", 0.5038, 0.2545, 0.3099], ["Ge", 0.7524, 0.001, 0.3117], ["Ge", 0.5045, 0.7574, 0.3114], ["Ge", 0.7478, 0.4958, 0.3093], ["Ge", 0.125, 0.125, 0.2714], ["Ge", 0.375, 0.375, 0.2714], ["Ge", 0.125, 0.625, 0.2714], ["Ge", 0.375, 0.875, 0.2714], ["Ge", 0.625, 0.125, 0.2714], ["Ge", 0.875, 0.375, 0.2714], ["Ge", 0.625, 0.625, 0.2714], ["Ge", 0.875, 0.875, 0.2714], ["Ge", 0.0041, 0.9959, 0.2341], ["Ge", 0.2459, 0.2541, 0.2341], ["Ge", 0.0041, 0.4959, 0.2341], ["Ge", 0.2459, 0.7541, 0.2341], ["Ge", 0.5041, 0.9959, 0.2341], ["Ge", 0.7459, 0.2541, 0.2341], ["Ge", 0.5041, 0.4959, 0.2341], ["Ge", 0.7459, 0.7541, 0.2341], ["Ge", 0.125, 0.375, 0.1942], ["Sn", 0.375, 0.125, 0.1942], ["Ge", 0.125, 0.875, 0.1942], ["Sn", 0.375, 0.625, 0.1942], ["Ge", 0.625, 0.375, 0.1942], ["Sn", 0.875, 0.125, 0.1942], ["Ge", 0.625, 0.875, 0.1942], ["Sn", 0.875, 0.625, 0.1942], ["Ge", 0.0041, 0.2541, 0.1543], ["Ge", 0.2459, 0.9959, 0.1543], ["Ge", 0.0041, 0.7541, 0.1543], ["Ge", 0.2459, 0.4959, 0.1543], ["Ge", 0.5041, 0.2541, 0.1543], ["Ge", 0.7459, 0.9959, 0.1543], ["Ge", 0.5041, 0.7541, 0.1543], ["Ge", 0.7459, 0.4959, 0.1543], ["Ge", 0.125, 0.125, 0.117], ["Ge", 0.375, 0.375, 0.117], ["Ge", 0.125, 0.625, 0.117], ["Ge", 0.375, 0.875, 0.117], ["Ge", 0.625, 0.125, 0.117], ["Ge", 0.875, 0.375, 0.117], ["Ge", 0.625, 0.625, 0.117], ["Ge", 0.875, 0.875, 0.117], ["Ge", 0.0033, 0.9995, 0.0812], ["Ge", 0.2618, 0.2448, 0.0803], ["Ge", 0.0055, 0.4964, 0.0781], ["Ge", 0.2421, 0.7536, 0.0791], ["Ge", 0.5022, 0.9987, 0.0803], ["Ge", 0.7471, 0.2576, 0.0799], ["Ge", 0.4988, 0.497, 0.0759], ["Ge", 0.7467, 0.7511, 0.0789], ["Ge", 0.1437, 0.3702, 0.0447], ["Sn", 0.3825, 0.1175, 0.0346], ["Ge", 0.1142, 0.8762, 0.0411], ["Sn", 0.3617, 0.6296, 0.0352], ["Ge", 0.6286, 0.3696, 0.0377], ["Sn", 0.8876, 0.1365, 0.0412], ["Ge", 0.617, 0.8734, 0.0426], ["Sn", 0.8766, 0.6309, 0.0361], ["Ge", 0.0655, 0.2192, 0.0062], ["Ge", 0.2429, 0.9757, 0.9989], ["Ge", 0.9533, 0.8106, 0.9989], ["Ge", 0.2175, 0.4983, 0.9967], ["Ge", 0.5571, 0.2122, 0.9956], ["Ge", 0.7448, 0.0019, 0.0099], ["Ge", 0.4783, 0.7865, 0.9986], ["Ge", 0.7595, 0.4831, 0.9983], ["Si", 0.0972, 0.6711, 0.7016], ["Si", 0.9885, 0.4132, 0.9619], ["O", 0.5156, 0.3451, 0.5971], ["Si", 0.3053, 0.986, 0.7631], ["O", 0.2769, 0.8822, 0.5755], ["O", 0.33, 0.7038, 0.5311], ["O", 0.9789, 0.6363, 0.7966], ["O", 0.3011, 0.2094, 0.8291], ["Si", 0.2023, 0.2297, 0.7456], ["O", 0.8392, 0.614, 0.5167], ["Si", 0.4777, 0.7887, 0.7405], ["Ba", 0.1808, 0.1447, 0.9154], ["Si", 0.443, 0.4401, 0.6214], ["O", 0.0096, 0.7885, 0.9549], ["O", 0.0086, 0.6751, 0.5607], ["O", 0.7747, 0.4256, 0.869], ["O", 0.1096, 0.7762, 0.8346], ["O", 0.7122, 0.5139, 0.9554], ["O", 0.0697, 0.516, 0.9785], ["O", 0.63, 0.6291, 0.4031], ["Ba", 0.0558, 0.9772, 0.5567], ["Ba", 0.592, 0.9945, 0.6878], ["Si", 0.213, 0.3022, 0.608], ["Ba", 0.0596, 0.0399, 0.6601], ["O", 0.788, 0.3682, 0.7702], ["O", 0.2667, 0.795, 0.4317], ["O", 0.4183, 0.7021, 0.7697], ["O", 0.7855, 0.7708, 0.4344], ["Ba", 0.3979, 0.5269, 0.7151], ["Ba", 0.398, 0.8617, 0.91], ["O", 0.404, 0.917, 0.7414], ["Si", 0.825, 0.1973, 0.6386], ["Ba", 0.0874, 0.3079, 0.4578], ["O", 0.0943, 0.2101, 0.5247], ["O", 0.7269, 0.3161, 0.4369], ["O", 0.5818, 0.6595, 0.4934], ["Si", 0.1505, 0.7065, 0.8711], ["Si", 0.9779, 0.7558, 0.8181], ["Si", 0.6781, 0.4497, 0.7809], ["Si", 0.3652, 0.0866, 0.8385], ["O", 0.0643, 0.7639, 0.7344], ["O", 0.3202, 0.1931, 0.5052], ["O", 0.0541, 0.2865, 0.9625], ["O", 0.1278, 0.2198, 0.7838], ["O", 0.9538, 0.4323, 0.9215], ["O", 0.0531, 0.6111, 0.8789], ["O", 0.8763, 0.7812, 0.846], ["Ba", 0.8265, 0.6962, 0.7436], ["Si", 0.8809, 0.7135, 0.5447], ["Ba", 0.7445, 0.5339, 0.4599], ["Si", 0.3043, 0.8418, 0.5341], ["Si", 0.4947, 0.2516, 0.9121], ["Ba", 0.7802, 0.2692, 0.9192], ["O", 0.6266, 0.158, 0.5711], ["O", 0.5931, 0.5649, 0.8702], ["O", 0.0136, 0.9785, 0.9111], ["O", 0.1031, 0.3891, 0.603], ["Ba", 0.8652, 0.1716, 0.7325], ["O", 0.3541, 0.0047, 0.8031], ["O", 0.8892, 0.8418, 0.5254], ["Ba", 0.6215, 0.5873, 0.5558], ["Ba", 0.5029, 0.5314, 0.936], ["O", 0.0297, 0.9601, 0.4363], ["O", 0.4655, 0.7457, 0.6998], ["O", 0.7112, 0.3769, 0.5619], ["O", 0.1177, 0.6382, 0.4079], ["O", 0.0791, 0.2114, 0.8533], ["O", 0.2766, 0.6507, 0.8666], ["O", 0.1339, 0.1395, 0.4057], ["O", 0.2884, 0.1114, 0.7443], ["O", 0.9707, 0.8655, 0.7884], ["O", 0.5265, 0.7394, 0.9573], ["Ba", 0.3879, 0.6344, 0.4682], ["O", 0.1908, 0.94, 0.9536], ["Ba", 0.4949, 0.2347, 0.7712], ["O", 0.2967, 0.4676, 0.9591], ["O", 0.1035, 0.226, 0.7159], ["O", 0.7837, 0.078, 0.6578], ["O", 0.3108, 0.3873, 0.627], ["O", 0.2887, 0.293, 0.4262], ["Ba", 0.281, 0.9988, 0.4618], ["O", 0.1696, 0.4015, 0.8258], ["O", 0.7864, 0.7255, 0.5778], ["O", 0.1871, 0.1928, 0.632], ["Ba", 0.1967, 0.4485, 0.8955], ["O", 0.8385, 0.9064, 0.9852], ["O", 0.188, 0.8729, 0.5101], ["O", 0.2932, 0.3345, 0.7457], ["O", 0.6088, 0.1431, 0.4069], ["O", 0.7285, 0.1036, 0.8662], ["O", 0.9675, 0.9166, 0.6151], ["Si", 0.5968, 0.0588, 0.8689], ["O", 0.1819, 0.922, 0.766], ["Ba", 0.5887, 0.7378, 0.8206], ["O", 0.545, 0.2857, 0.9529], ["O", 0.1606, 0.8018, 0.9032], ["Si", 0.0523, 0.8905, 0.7524], ["Ba", 0.2088, 0.5616, 0.5629], ["Si", 0.2249, 0.2665, 0.527], ["Ba", 0.7466, 0.9625, 0.5953], ["Ba", 0.6368, 0.8567, 0.4839], ["O", 0.5749, 0.3422, 0.8878], ["O", 0.4997, 0.4657, 0.4329], ["O", 0.8865, 0.2755, 0.6699], ["O", 0.8773, 0.383, 0.9879], ["O", 0.3625, 0.2777, 0.9082], ["O", 0.9715, 0.4759, 0.4327], ["O", 0.7102, 0.2756, 0.626], ["O", 0.4306, 0.5629, 0.6012], ["Si", 0.0852, 0.8802, 0.9309], ["Ba", 0.4227, 0.0698, 0.5743], ["O", 0.5321, 0.9368, 0.6248], ["O", 0.6117, 0.8152, 0.7514], ["O", 0.7224, 0.5783, 0.7905], ["O", 0.1691, 0.1199, 0.9906], ["O", 0.1786, 0.5734, 0.7198], ["Si", 0.6386, 0.438, 0.8599], ["Ba", 0.9613, 0.7153, 0.6261], ["O", 0.5752, 0.922, 0.8689], ["O", 0.9705, 0.6127, 0.6925], ["O", 0.5053, 0.118, 0.839], ["O", 0.3164, 0.0278, 0.8734], ["O", 0.5005, 0.4514, 0.6603], ["O", 0.4138, 0.917, 0.5184], ["Ba", 0.6729, 0.3626, 0.6911], ["Ba", 0.9233, 0.0116, 0.8513], ["Ba", 0.0133, 0.7713, 0.4676], ["O", 0.5439, 0.1207, 0.9064], ["O", 0.1528, 0.7347, 0.6675], ["Ba", 0.2194, 0.6027, 0.7899], ["O", 0.67, 0.11, 0.9824], ["Ba", 0.4839, 0.2648, 0.4581], ["O", 0.4958, 0.9657, 0.4364], ["Ba", 0.9338, 0.3397, 0.5606], ["Ba", 0.9339, 0.4335, 0.8209], ["Si", 0.1686, 0.2617, 0.8238], ["O", 0.2116, 0.4007, 0.5137], ["Ba", 0.3847, 0.7775, 0.6329], ["O", 0.9867, 0.9813, 0.7284], ["Ba", 0.8467, 0.628, 0.904], ["Si", 0.6421, 0.2862, 0.5865], ["O", 0.3779, 0.8964, 0.9845], ["O", 0.9011, 0.1726, 0.6035], ["Ba", 0.0804, 0.3975, 0.6762], ["O", 0.6348, 0.1778, 0.7233], ["O", 0.5781, 0.4424, 0.7509], ["O", 0.2683, 0.2641, 0.5694], ["O", 0.6142, 0.3974, 0.8185]]}, "structure_after_r2scan": {"lattice_angstrom": [[11.592, 0.0, 0.0], [0.0, 11.592, 0.0], [0.0, 0.0, 37.553]], "sites_fractional": [["Ge", 0.0357, 0.006, 0.3895], ["Ge", 0.225, 0.2406, 0.3856], ["Ge", 0.0258, 0.5305, 0.3903], ["Ge", 0.2332, 0.741, 0.3853], ["Ge", 0.5295, 0.0263, 0.3938], ["Ge", 0.7353, 0.2435, 0.3925], ["Ge", 0.5285, 0.4999, 0.3856], ["Ge", 0.7237, 0.7342, 0.3884], ["Ge", 0.1191, 0.3803, 0.349], ["Sn", 0.3796, 0.1236, 0.3503], ["Ge", 0.1322, 0.8788, 0.3461], ["Sn", 0.3752, 0.6163, 0.3491], ["Ge", 0.6383, 0.3706, 0.3471], ["Sn", 0.875, 0.1177, 0.3538], ["Ge", 0.6242, 0.8814, 0.3519], ["Sn", 0.8762, 0.6303, 0.3487], ["Ge", 0.9983, 0.2523, 0.3105], ["Ge", 0.2519, 0.9989, 0.3078], ["Ge", 0.0056, 0.7581, 0.3083], ["Ge", 0.2445, 0.4931, 0.3083], ["Ge", 0.5058, 0.2555, 0.3091], ["Ge", 0.7473, 0.9957, 0.3101], ["Ge", 0.5028, 0.7559, 0.3105], ["Ge", 0.7507, 0.4977, 0.308], ["Ge", 0.125, 0.125, 0.2714], ["Ge", 0.375, 0.375, 0.2714], ["Ge", 0.125, 0.625, 0.2714], ["Ge", 0.375, 0.875, 0.2714], ["Ge", 0.625, 0.125, 0.2714], ["Ge", 0.875, 0.375, 0.2714], ["Ge", 0.625, 0.625, 0.2714], ["Ge", 0.875, 0.875, 0.2714], ["Ge", 0.0041, 0.9959, 0.2341], ["Ge", 0.2459, 0.2541, 0.2341], ["Ge", 0.0041, 0.4959, 0.2341], ["Ge", 0.2459, 0.7541, 0.2341], ["Ge", 0.5041, 0.9959, 0.2341], ["Ge", 0.7459, 0.2541, 0.2341], ["Ge", 0.5041, 0.4959, 0.2341], ["Ge", 0.7459, 0.7541, 0.2341], ["Ge", 0.125, 0.375, 0.1942], ["Sn", 0.375, 0.125, 0.1942], ["Ge", 0.125, 0.875, 0.1942], ["Sn", 0.375, 0.625, 0.1942], ["Ge", 0.625, 0.375, 0.1942], ["Sn", 0.875, 0.125, 0.1942], ["Ge", 0.625, 0.875, 0.1942], ["Sn", 0.875, 0.625, 0.1942], ["Ge", 0.0041, 0.2541, 0.1543], ["Ge", 0.2459, 0.9959, 0.1543], ["Ge", 0.0041, 0.7541, 0.1543], ["Ge", 0.2459, 0.4959, 0.1543], ["Ge", 0.5041, 0.2541, 0.1543], ["Ge", 0.7459, 0.9959, 0.1543], ["Ge", 0.5041, 0.7541, 0.1543], ["Ge", 0.7459, 0.4959, 0.1543], ["Ge", 0.125, 0.125, 0.117], ["Ge", 0.375, 0.375, 0.117], ["Ge", 0.125, 0.625, 0.117], ["Ge", 0.375, 0.875, 0.117], ["Ge", 0.625, 0.125, 0.117], ["Ge", 0.875, 0.375, 0.117], ["Ge", 0.625, 0.625, 0.117], ["Ge", 0.875, 0.875, 0.117], ["Ge", 0.0024, 0.9995, 0.0808], ["Ge", 0.2609, 0.246, 0.0797], ["Ge", 0.0035, 0.4968, 0.0777], ["Ge", 0.2403, 0.7535, 0.0791], ["Ge", 0.5014, 0.9979, 0.08], ["Ge", 0.7469, 0.2573, 0.0796], ["Ge", 0.496, 0.4957, 0.0757], ["Ge", 0.7457, 0.7503, 0.079], ["Ge", 0.1372, 0.3668, 0.0437], ["Sn", 0.3755, 0.1109, 0.0341], ["Ge", 0.1097, 0.8731, 0.0405], ["Sn", 0.3546, 0.6259, 0.0345], ["Ge", 0.6222, 0.3637, 0.0374], ["Sn", 0.8829, 0.1334, 0.0401], ["Ge", 0.614, 0.8693, 0.0422], ["Sn", 0.8696, 0.6262, 0.0348], ["Ge", 0.0605, 0.2148, 0.005], ["Ge", 0.2356, 0.9709, 0.998], ["Ge", 0.9493, 0.8046, 0.9983], ["Ge", 0.2062, 0.4949, 0.9955], ["Ge", 0.549, 0.2035, 0.9955], ["Ge", 0.7414, 0.9971, 0.0091], ["Ge", 0.4727, 0.7828, 0.9984], ["Ge", 0.7511, 0.475, 0.9978], ["Si", 0.0513, 0.6587, 0.6991], ["Si", 0.9784, 0.4074, 0.961], ["O", 0.4834, 0.3363, 0.5921], ["Si", 0.2669, 0.9785, 0.7603], ["O", 0.2549, 0.8465, 0.5691], ["O", 0.3178, 0.6694, 0.525], ["O", 0.9476, 0.6279, 0.7963], ["O", 0.2646, 0.1967, 0.8287], ["Si", 0.1607, 0.2211, 0.745], ["O", 0.8278, 0.5906, 0.5124], ["Si", 0.4357, 0.7802, 0.7366], ["Ba", 0.1594, 0.134, 0.9137], ["Si", 0.4072, 0.4259, 0.6172], ["O", 0.0061, 0.7762, 0.9545], ["O", 0.982, 0.6822, 0.5573], ["O", 0.7425, 0.4327, 0.8689], ["O", 0.0849, 0.7716, 0.8323], ["O", 0.7016, 0.5009, 0.9547], ["O", 0.0569, 0.5115, 0.9778], ["O", 0.6195, 0.6213, 0.3985], ["Ba", 0.0332, 0.9267, 0.5512], ["Ba", 0.5491, 0.9928, 0.6856], ["Si", 0.172, 0.2847, 0.6054], ["Ba", 0.0057, 0.0296, 0.6573], ["O", 0.7517, 0.3734, 0.7674], ["O", 0.2983, 0.7908, 0.4238], ["O", 0.3736, 0.6925, 0.7649], ["O", 0.7695, 0.762, 0.4318], ["Ba", 0.3546, 0.5166, 0.7116], ["Ba", 0.3889, 0.8632, 0.9118], ["O", 0.3628, 0.9093, 0.7372], ["Si", 0.7806, 0.1847, 0.64], ["Ba", 0.0386, 0.2951, 0.454], ["O", 0.0612, 0.1663, 0.5182], ["O", 0.7863, 0.3038, 0.4314], ["O", 0.5677, 0.6376, 0.4883], ["Si", 0.135, 0.7007, 0.8674], ["Si", 0.9515, 0.7481, 0.8177], ["Si", 0.6386, 0.4475, 0.7801], ["Si", 0.3332, 0.0743, 0.8364], ["O", 0.0241, 0.7538, 0.7319], ["O", 0.2929, 0.1702, 0.5046], ["O", 0.0481, 0.2834, 0.9614], ["O", 0.0895, 0.2055, 0.7836], ["O", 0.9418, 0.4268, 0.9206], ["O", 0.038, 0.6066, 0.8771], ["O", 0.8565, 0.773, 0.8475], ["Ba", 0.7866, 0.6931, 0.744], ["Si", 0.8519, 0.6985, 0.5392], ["Ba", 0.7331, 0.5213, 0.4552], ["Si", 0.2883, 0.8068, 0.5281], ["Si", 0.4737, 0.2411, 0.9118], ["Ba", 0.7595, 0.2757, 0.9191], ["O", 0.5932, 0.1458, 0.5676], ["O", 0.5445, 0.5528, 0.869], ["O", 0.0046, 0.9619, 0.9099], ["O", 0.0666, 0.3757, 0.5983], ["Ba", 0.8269, 0.1633, 0.7339], ["O", 0.3198, 0.9968, 0.8], ["O", 0.8521, 0.823, 0.5173], ["Ba", 0.5872, 0.5669, 0.5518], ["Ba", 0.4899, 0.5246, 0.9375], ["O", 0.0327, 0.9344, 0.4297], ["O", 0.4256, 0.7351, 0.6959], ["O", 0.6894, 0.3603, 0.5636], ["O", 0.1253, 0.6433, 0.4039], ["O", 0.0433, 0.1933, 0.853], ["O", 0.2567, 0.6414, 0.8583], ["O", 0.1235, 0.1314, 0.4027], ["O", 0.2485, 0.1047, 0.7421], ["O", 0.9367, 0.8548, 0.7873], ["O", 0.5185, 0.7338, 0.9569], ["Ba", 0.3759, 0.6137, 0.4611], ["O", 0.1854, 0.9279, 0.9523], ["Ba", 0.4544, 0.2302, 0.7704], ["O", 0.282, 0.472, 0.9568], ["O", 0.0592, 0.2188, 0.716], ["O", 0.7501, 0.061, 0.6585], ["O", 0.2766, 0.3699, 0.6201], ["O", 0.2587, 0.2982, 0.4272], ["Ba", 0.2577, 0.9793, 0.4589], ["O", 0.1306, 0.3862, 0.8256], ["O", 0.7527, 0.7076, 0.5708], ["O", 0.1398, 0.1908, 0.6345], ["Ba", 0.1834, 0.4443, 0.8929], ["O", 0.836, 0.902, 0.984], ["O", 0.1727, 0.8328, 0.5031], ["O", 0.2495, 0.3282, 0.7455], ["O", 0.6114, 0.1566, 0.4051], ["O", 0.6987, 0.101, 0.8616], ["O", 0.9268, 0.9, 0.6107], ["Si", 0.5689, 0.053, 0.8655], ["O", 0.1445, 0.9127, 0.7631], ["Ba", 0.5261, 0.7245, 0.8191], ["O", 0.5293, 0.2729, 0.9522], ["O", 0.155, 0.7895, 0.9011], ["Si", 0.0142, 0.8802, 0.7504], ["Ba", 0.1766, 0.5443, 0.5582], ["Si", 0.1848, 0.2326, 0.5245], ["Ba", 0.7134, 0.9528, 0.5935], ["Ba", 0.621, 0.8405, 0.4817], ["O", 0.5526, 0.3315, 0.8874], ["O", 0.5043, 0.4414, 0.4281], ["O", 0.8376, 0.267, 0.6708], ["O", 0.8679, 0.3747, 0.9868], ["O", 0.3413, 0.2684, 0.9087], ["O", 0.974, 0.4976, 0.4327], ["O", 0.6603, 0.2524, 0.627], ["O", 0.3956, 0.5498, 0.5975], ["Si", 0.0803, 0.8667, 0.9296], ["Ba", 0.3922, 0.0475, 0.5684], ["O", 0.4996, 0.9254, 0.6214], ["O", 0.5684, 0.8076, 0.7481], ["O", 0.675, 0.5781, 0.79], ["O", 0.1553, 0.1103, 0.9875], ["O", 0.133, 0.5592, 0.7163], ["Si", 0.6056, 0.4327, 0.8594], ["Ba", 0.9195, 0.6972, 0.6228], ["O", 0.5502, 0.9155, 0.8651], ["O", 0.9222, 0.6046, 0.6909], ["O", 0.4724, 0.1095, 0.8363], ["O", 0.2898, 0.0123, 0.8713], ["O", 0.4597, 0.4365, 0.6568], ["O", 0.3959, 0.8872, 0.5139], ["Ba", 0.6344, 0.3617, 0.6912], ["Ba", 0.895, 0.0002, 0.8526], ["Ba", 0.9876, 0.7454, 0.4618], ["O", 0.5173, 0.1093, 0.904], ["O", 0.1053, 0.7192, 0.6642], ["Ba", 0.1806, 0.585, 0.7869], ["O", 0.661, 0.1019, 0.9813], ["Ba", 0.4493, 0.2438, 0.456], ["O", 0.4857, 0.9966, 0.4373], ["Ba", 0.9055, 0.3047, 0.5565], ["Ba", 0.8976, 0.4273, 0.8199], ["Si", 0.1307, 0.2465, 0.8235], ["O", 0.1627, 0.3675, 0.5135], ["Ba", 0.3557, 0.7606, 0.629], ["O", 0.945, 0.97, 0.7269], ["Ba", 0.838, 0.6278, 0.9051], ["Si", 0.6092, 0.271, 0.5854], ["O", 0.3744, 0.8957, 0.9844], ["O", 0.8606, 0.1635, 0.6055], ["Ba", 0.0361, 0.3815, 0.6733], ["O", 0.5968, 0.1749, 0.7223], ["O", 0.5354, 0.4363, 0.7509], ["O", 0.2182, 0.2243, 0.5681], ["O", 0.5846, 0.3884, 0.8181]]}, "definitions": "The barrier for holes is the channel's valence edge less the insulator's, and that for electrons is the insulator's conduction edge less the channel's. By our own rule, the glass's valence edge passes over one filled level for every 20 anions, which in oxides usually puts it 0.2 to 0.7 eV under the highest, and with nitrogen can put it further. Its conduction edge passes over up to as many empty levels that are spread over fewer than ten atoms.", "notes_on_the_results": {"caveats": ["The channel has next to no gap in this calculation, and any that the real one has would lower the barrier for electrons."]}, "run_times": ["r²SCAN and HSE06 on the channel's crystal in our DFT code (8 atoms): 55 s on 16 vCPUs (Intel Xeon).", "melt, quench and vibrations of the glass with PET-MAD, 6 runs (101 atoms): 2,441 to 2,555 s each on 4 vCPUs (AMD EPYC).", "r²SCAN relaxation of the glass in our DFT code, 6 runs (101 atoms): 226 to 687 s each on 16 vCPUs (AMD EPYC, Intel Xeon).", "levels of the glass in our DFT code, once with HSE06 and twice with dielectric-dependent PBE0, 6 runs (101 atoms): 217 to 261 s each on 16 vCPUs (AMD EPYC).", "melt and quench of the insulator on the channel with PET-MAD, 10 runs (236 atoms): 516 to 1,487 s each on 16 vCPUs (AMD EPYC, Intel Xeon).", "r²SCAN relaxation of the stack in our DFT code, 10 runs (236 atoms): 444 to 977 s each on 16 vCPUs (AMD EPYC, Intel Xeon)."]}